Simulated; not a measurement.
{"formula": "Co(BF4)2", "space_group": "C2/c", "property": "lattice thermal conductivity", "of": {"temperature_K": 600}, "method": {"name": "the phonons' Boltzmann equation with three-phonon, four-phonon and isotope scattering but none by spins, and wave-like tunnelling between branches, on forces from r²SCAN+U+rVV10", "program": "The DFT code, phono3py 4.13 and FourPhonon 1.3, with our own scripts for the force constants", "known_error": "In our tests near 300 K, some in PBEsol, crystals that were too anharmonic for this method or had imaginary modes came out at 0.3 to 4 times the measured value."}, "notes": ["The crystal is taken as perfectly ordered, and any mixing of its elements on one kind of site, as in a solid solution, would usually lower the conductivity, and greatly if their masses differ widely.", "The forces are those of the ferromagnetic state that was calculated, at 0 K. Heat that the spins carry is left out, and so is their scattering of phonons. That scattering would lower the lattice's part, above all where the spins are disordered. In our test at 300 K, MnF₂, MnO and MnTe, and NiO and Fe₂O₃ with a U, came out at 0.7 to 1.4 times their measured conductivities, but Cr₂O₃ at 3.4 times.", "An element's sites are numbered in the order in which the structure lists them.", "Wavevectors q are in the reciprocal axes of the conventional cell.", "The remaining notes are on the crystal's structure and ground state.", "In our tests on five chlorides and bromides, the gap in r²SCAN with a U was up to 1.5 eV too narrow. We have tested no fluoride, whose gap may be several eV too narrow.", "r²SCAN+U+rVV10 can choose the wrong magnetic order, or give one to a crystal that really has none."], "caution": "Some of these results are doubtful; see the notes after them.", "values": {"conductivity_W_per_m_K": null}, "structure": {"cell": {"a": 12.194, "b": 6.356, "c": 8.744, "beta": 132.51}, "sites": [["Co", "4e", 0, 0.0322, 0.25], ["B", "8f", 0.0896, 0.2585, 0.0351], ["F", "8f", 0.0599, 0.2053, 0.6436], ["F", "8f", 0.1064, 0.2345, 0.2125], ["F", "8f", 0.1303, 0.451, 0.0272], ["F", "8f", 0.1713, 0.0948, 0.0366]], "relaxed_in": "r²SCAN+U+rVV10 (U = 2.3 eV on Co)", "starting_structure": "a calculated one from the Alexandria database"}, "ground_state": {"method": "r²SCAN+U+rVV10", "program": "dft", "energy_above_hull_meV_per_atom": 11, "magnetic_order": "ferromagnetic", "kind_of_order_is_decided_in_this_method": false}, "notes_on_the_results": {"notes": ["The conductivity isn't settled, since the calculation gives its phonons a mean width of 16.5% of their frequencies, counting none as over 100%, which is too wide for the method, whose limit is 8%. That width may be the method's error, since the crystal has stiff bonds, with phonons up to 1334 cm⁻¹, and where such bonds swing, as in a molecular ion, this method can overstate four-phonon scattering. Without four-phonon scattering, whose calculated rates are unsure once they are so high, the mean width would be 5.6%. The fitted force constants give no imaginary phonon.", "Much of the heat would pass by tunnelling between modes, which this method overestimates in a crystal of weakly bound layers, chains or molecules. The solution itself came to 0.83 W/(m K), as a mean over directions. That and the figures below may be far off, and count as no values. In our tests, crystals that were too anharmonic mostly came out at 0.4 to 0.9 times their measured conductivities, but CuI at 4 times. The force constants were fitted to the forces in 70 randomly displaced supercells, with Born charges found by perturbation theory with PBEsol+U, on the crystal as relaxed in that, with a U of 3.32 eV on Co.", "By direction, the solution came to 0.85 W/(m K) along a, 0.83 along b and 1.04 along c, and its principal values are 0.60, 0.83 and 1.05. The lowest lies 5° from the normal to b and c. The lowest isn't settled, since much of it is tunnelling between modes, which this method overestimates across weakly bound layers or chains. The middle principal value, 0.83, may be too high, since 71% of it is tunnelling between modes, which this method overestimates across weakly bound chains or molecules.", "The heat capacity is 3.19 MJ/(m³ K). In displacements as large as classical thermal motion's, the cubic forces are 21% of the harmonic ones. The strongest bonds set that figure, which says little of a loosely held atom. Over all the modes, most of which carry little heat, the phonons' widths are on average 16.5% of their frequencies, and would be 5.6% without four-phonon scattering. Four-phonon collisions make 39% of the scattering of those that carry the heat.", "Half of the heat is carried by phonons below 39 cm⁻¹, and nine tenths below 980, in a spectrum that reaches 1334 and whose widest gap runs from 585 to 752. Half is carried by free paths of over 2.3 nm, in modes that hold 1.0% of the heat capacity. Half is carried by phonons that are faster than 1.8 km/s, and half by those that live longer than 1.2 ps. These medians follow whichever modes still carry the heat, so more scattering can raise them.", "By frequency, in steps of 200 cm⁻¹ from zero, the shares of the heat are 79, 7, 1, 0, 4 and 8%, with 1% above 1200. By branch, counted from the lowest at each wavevector, the first 6 carry 20, 29, 18, 2, 2 and 2%, and the other 60 together 28%.", "These are the 8 modes with the largest shares of the heat on this mesh of 350 wavevectors, each with its number of equivalent wavevectors, its frequency, speed and lifetime, and their joint share: branch 2 at q = (1/5, 0, 0), ×2, 15 cm⁻¹, 2.8 km/s, 7.4 ps, 3.4%; branch 3 at q = (1/5, 0, −1/5), ×2, 30 cm⁻¹, 3.9 km/s, 2.4 ps, 2.2%; branch 2 at q = (1/5, 1/7, −1/5), ×4, 20 cm⁻¹, 2.0 km/s, 4.7 ps, 2.0%; branch 2 at q = (1/5, 1/7, 0), ×4, 21 cm⁻¹, 2.1 km/s, 4.4 ps, 2.0%; branch 2 at q = (0, 1/7, 0), ×2, 15 cm⁻¹, 2.0 km/s, 8.3 ps, 2.0%; branch 3 at q = (0, 1/7, 0), ×2, 20 cm⁻¹, 2.6 km/s, 4.6 ps, 1.9%; branch 3 at q = (1/5, 0, 0), ×2, 22 cm⁻¹, 2.9 km/s, 3.3 ps, 1.6%; branch 2 at q = (1/5, 0, −1/5), ×2, 14 cm⁻¹, 1.9 km/s, 7.6 ps, 1.6%. The modes nearest Γ also stand for the longer waves that the mesh misses, so their shares, and those of the lowest frequencies, depend on the mesh. The four-phonon rates are sampled at random, so the lifetime and share of a mode that is scattered mostly that way can be far off.", "It would be 30% higher without four-phonon scattering, 1% higher with one isotope of each element, and the same by relaxation times. Tunnelling between modes gives 65% of it, or 0.54 W/(m K), which is left out of the shares of the heat above. Our own correction for the longest sound waves, which phono3py's mesh samples poorly, gives 5% of the conductivity. In grains of 100 nm, whose walls scatter every phonon, it is 0.81 W/(m K), or 98% as much. That includes 0.54 W/(m K) of tunnelling, which was calculated again with the walls' scattering added to the modes' widths. Of the heat in those grains, tunnelling aside, half is carried below 40 cm⁻¹ and nine tenths below 985, and the lowest three branches carry 65%. Tunnelling isn't calculated again for the mean values without four-phonon scattering and with one isotope of each element, but is held at 0.54 W/(m K).", "By the fitted force constants, the lowest optical mode at Γ is 75 cm⁻¹, with 52% of its kinetic energy on F (22% on F3 and 16% on F4) and 43% on Co; and the lowest mode of the waves that double the cell, at q = (0, 0, 1/2), is 43 cm⁻¹, with 61% of its kinetic energy on F (18% on F3 and 15% on F2) and 31% on Co. A mode can be low because its atoms are heavy, so these shares needn't show which atom is held most loosely.", "At 600 K its phonons are strongly damped. Heat then also shifts their frequencies, which is left out, and can change the value by a third or more. The widths and the four-phonon share may be too high, and the conductivity too low, since the crystal has stiff bonds, with phonons up to 1334 cm⁻¹, and where such bonds swing, as in a molecular ion, this method can overstate four-phonon scattering.", "A separate calculation of its harmonic spectrum, by frozen waves, found no imaginary mode at its own wavevectors.", "The remaining notes are on the crystal's structure and ground state.", "Started from a learned potential's guess instead, DFT relaxes the crystal into another form, with space group C2/c and 10.73 Å³ per atom, which is 33 meV per atom lower, and which the energy above the hull doesn't count.", "The magnetic order is undecided, since the lowest states are too close to rank with confidence.", "The gap depends on the order: in r²SCAN+U+rVV10 and on the same k-points, another state, with opposed spins and no net moment, has a gap that is 0.06 eV wider."]}, "run_times": {"this_property": ["Drawing of randomly displaced supercells: 2 s on 4 vCPUs (Intel Xeon).", "r²SCAN+U+rVV10 single point, 74 runs (spin-polarised): from 14 s (66 atoms, 4 k-points) to 6.9 min (110 atoms, 4 k-points) on 16 vCPUs (AMD EPYC), summing to 55 min.", "PBEsol+U single point, 4 runs (22 atoms, spin-polarised): from 11 s (18 k-points, light settings) to 15 s (45 k-points) on 4 vCPUs (AMD EPYC), summing to 51 s.", "PBEsol+U search for the lowest filling of the orbitals, 2 runs (22 atoms, spin-polarised, light settings): 11 s (8 k-points) and 96 s (16 k-points) on 4 vCPUs (AMD EPYC).", "PBEsol+U relaxation, 3 runs (22 atoms, spin-polarised): from 10 s (3×3×3 k-mesh, 2 steps) to 20 s (45 k-points, 13 steps) on 16 vCPUs (AMD EPYC), summing to 48 s.", "PBEsol+U single point with band energies, 2 runs (22 atoms, 5×5×5 k-mesh, spin-polarised): 15 s (bands at 10 k-points) and 19 s (bands at 69 k-points) on 16 vCPUs (AMD EPYC).", "PBEsol+U DFPT permittivity and Born charges with their ground state (22 atoms, 3×3×3 k-mesh, spin-polarised): 2.5 min on 16 vCPUs (AMD EPYC).", "phono3py and FourPhonon, phonon Boltzmann transport with three-phonon scattering and randomly sampled four-phonon processes, after a fit of force constants to given forces (22 atoms, 350 three-phonon q-points): 5.9 min on 16 vCPUs (Intel Xeon).", "Together these used 17 vCPU-hours."]}}